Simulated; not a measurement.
{"material": "amorphous Al₀.₈Nd₀.₂O₁.₅ on 4H-SiC", "family": "amorphous insulators on GaN and silicon carbide", "design": {"channel": "4H-SiC", "host": "Al", "guest": "Nd", "share": 0.2, "nitrogen": 0}, "what": "one periodic stack of amorphous Al₀.₈Nd₀.₂O₁.₅ and 4H-SiC(0001), with two interfaces", "formula": "Al35Nd9C120H24O78Si120", "method": "Quenched from the melt with the learned potential PET-MAD, and partly relaxed in r²SCAN (our DFT code) with the channel's inner planes held. The barriers use this stack's line-up, HSE06 edges for the channel, and dielectric-dependent PBE0 edges for the vibrating glass. The channel is two mirrored halves, whose backs are capped with hydrogen and face each other across a gap.", "check_against_measurements": {"summary": "Barriers for holes were compared with 18 photoemission values from three groups, mostly of simple oxides on GaN. A change of insulator within one group's values was 0.63 eV off, against 1.03 eV for predicting no change, but among the metal oxides alone it was hardly better than predicting no change. Barriers for electrons failed the same check (1.6 eV off, no better than no change), and oxynitrides, the interface's own dipole and the other properties are unchecked.", "properties": {"barrier for holes": {"bar": "missed, with an error in a change of 0.63 eV, where 0.5 was allowed and predicting no change gives 1.03", "least_change_taken_as_resolved": "0.65 eV"}}, "failed": {"barrier for electrons": "an error in a change of 1.63 eV, against a bar of 0.50 and 1.60 for predicting no change"}}, "known_limit": "Against 12 measured cases on GaN and SiC, ten of this method's conduction edges were within about 0.8 eV, as often high as low. MgO's was about 3 eV too low, and that of an oxide of Al and Ti 1.5 eV too high. So a change in the barrier for electrons between insulators was no better than predicting none. Where our DFT code holds a lanthanide's 4f shell in the core, it uses pslibrary's PAW files with an added f projector. That projector was set by agreement with VASP, so a repeat in VASP isn't wholly independent.", "caveats": ["The learned potential treated Nd as La. DFT has Nd with its 4f shell in the core, so the edges leave out any 4f levels.", "By our own rule, a cell is partly crystallised if its cations' strongest Bragg peak is over half a perfect crystal's. Glassy ones have 0.15 to 0.4 of it, and some lie between.", "The hybrid's gaps of these glasses can miss those of real films by about 2 eV either way. Silica's is 9.9 eV against a measured 8.9 (Afanas'ev and Stesmans, 2000), and MgO's barriers on GaN are 2.3 eV for holes and 0.1 for electrons, against a measured 1.2 and 2.8 (Supardan and colleagues, 2019)."], "against_photoemission": "This very pair wasn't compared. In the check's Al₂O₃ on 4H-SiC, the insulator's conduction edge over the channel's valence edge is 0.82 eV below one group's measured value, and the barrier for holes is 0.71 eV above one group's measured value. This design may miss by another amount.", "quench_ps": 13.8, "partly_crystallised": false, "strongest_bragg_peak_of_the_cations": 0.17, "barriers_ev": {"electrons": 0.738, "holes": 2.849}, "r2scan_gap_at_one_k_point_ev": 2.874, "largest_force_left_ev_angstrom": 0.109, "structure_from_learned_potential": {"lattice_angstrom": [[9.228, 5.328, 0.0], [-9.228, 5.328, 0.0], [0.0, 0.0, 44.92]], "sites_fractional": [["Si", 0.0025, 0.5074, 0.6122], ["Si", 0.1683, 0.8391, 0.6088], ["Si", 0.0001, 0.0043, 0.6086], ["Si", 0.1688, 0.3373, 0.6095], ["Si", 0.3311, 0.6676, 0.6095], ["Si", 0.3306, 0.1716, 0.6081], ["Si", 0.497, 0.5028, 0.611], ["Si", 0.6625, 0.837, 0.6117], ["Si", 0.4935, 0.9987, 0.6109], ["Si", 0.6667, 0.3366, 0.6118], ["Si", 0.8357, 0.6762, 0.6088], ["Si", 0.8372, 0.1728, 0.6114], ["C", 0.1669, 0.6711, 0.5963], ["C", 0.3338, 0.005, 0.5954], ["C", 0.1646, 0.1707, 0.5948], ["C", 0.3332, 0.5032, 0.5956], ["C", 0.4978, 0.8357, 0.5964], ["C", 0.5006, 0.3379, 0.5967], ["C", 0.6641, 0.6702, 0.5969], ["C", 0.831, 0.0016, 0.597], ["C", 0.6649, 0.1673, 0.598], ["C", 0.834, 0.5044, 0.5974], ["C", 0.0029, 0.8391, 0.5947], ["C", 0.0022, 0.3402, 0.5968], ["Si", 0.1664, 0.667, 0.5541], ["Si", 0.3337, 0.0008, 0.5536], ["Si", 0.1661, 0.1674, 0.5533], ["Si", 0.3333, 0.5005, 0.5538], ["Si", 0.4999, 0.8339, 0.5542], ["Si", 0.5006, 0.3346, 0.5543], ["Si", 0.6657, 0.6672, 0.5544], ["Si", 0.8323, 1.0, 0.5545], ["Si", 0.6662, 0.1665, 0.5549], ["Si", 0.8335, 0.5004, 0.5547], ["Si", 0.0006, 0.8342, 0.5533], ["Si", 0.0004, 0.3348, 0.5545], ["C", 0.1667, 0.5, 0.5401], ["C", 0.3333, 0.8333, 0.5401], ["C", 0.1667, 1.0, 0.5401], ["C", 0.3333, 0.3333, 0.5401], ["C", 0.5, 0.6667, 0.5401], ["C", 0.5, 0.1667, 0.5401], ["C", 0.6667, 0.5, 0.5401], ["C", 0.8333, 0.8333, 0.5401], ["C", 0.6667, 1.0, 0.5401], ["C", 0.8333, 0.3333, 0.5401], ["C", 0.0, 0.6667, 0.5401], ["C", 0.0, 0.1667, 0.5401], ["Si", 0.1667, 0.5, 0.498], ["Si", 0.3333, 0.8333, 0.498], ["Si", 0.1667, 1.0, 0.498], ["Si", 0.3333, 0.3333, 0.498], ["Si", 0.5, 0.6667, 0.498], ["Si", 0.5, 0.1667, 0.498], ["Si", 0.6667, 0.5, 0.498], ["Si", 0.8333, 0.8333, 0.498], ["Si", 0.6667, 1.0, 0.498], ["Si", 0.8333, 0.3333, 0.498], ["Si", 0.0, 0.6667, 0.498], ["Si", 0.0, 0.1667, 0.498], ["C", 0.1667, 0.6667, 0.4839], ["C", 0.3333, 0.0, 0.4839], ["C", 0.1667, 0.1667, 0.4839], ["C", 0.3333, 0.5, 0.4839], ["C", 0.5, 0.8333, 0.4839], ["C", 0.5, 0.3333, 0.4839], ["C", 0.6667, 0.6667, 0.4839], ["C", 0.8333, 0.0, 0.4839], ["C", 0.6667, 0.1667, 0.4839], ["C", 0.8333, 0.5, 0.4839], ["C", 0.0, 0.8333, 0.4839], ["C", 0.0, 0.3333, 0.4839], ["Si", 0.1667, 0.6667, 0.4419], ["Si", 0.3333, 0.0, 0.4419], ["Si", 0.1667, 0.1667, 0.4419], ["Si", 0.3333, 0.5, 0.4419], ["Si", 0.5, 0.8333, 0.4419], ["Si", 0.5, 0.3333, 0.4419], ["Si", 0.6667, 0.6667, 0.4419], ["Si", 0.8333, 0.0, 0.4419], ["Si", 0.6667, 0.1667, 0.4419], ["Si", 0.8333, 0.5, 0.4419], ["Si", 0.0, 0.8333, 0.4419], ["Si", 0.0, 0.3333, 0.4419], ["C", 1.0, 0.5, 0.428], ["C", 0.1667, 0.8333, 0.428], ["C", 0.0, 0.0, 0.428], ["C", 0.1667, 0.3333, 0.428], ["C", 0.3333, 0.6667, 0.428], ["C", 0.3333, 0.1667, 0.428], ["C", 0.5, 0.5, 0.428], ["C", 0.6667, 0.8333, 0.428], ["C", 0.5, 1.0, 0.428], ["C", 0.6667, 0.3333, 0.428], ["C", 0.8333, 0.6667, 0.428], ["C", 0.8333, 0.1667, 0.428], ["Si", 1.0, 0.5, 0.3859], ["Si", 0.1667, 0.8333, 0.3859], ["Si", 0.0, 0.0, 0.3859], ["Si", 0.1667, 0.3333, 0.3859], ["Si", 0.3333, 0.6667, 0.3859], ["Si", 0.3333, 0.1667, 0.3859], ["Si", 0.5, 0.5, 0.3859], ["Si", 0.6667, 0.8333, 0.3859], ["Si", 0.5, 1.0, 0.3859], ["Si", 0.6667, 0.3333, 0.3859], ["Si", 0.8333, 0.6667, 0.3859], ["Si", 0.8333, 0.1667, 0.3859], ["C", 0.1667, 0.6667, 0.3718], ["C", 0.3333, 0.0, 0.3718], ["C", 0.1667, 0.1667, 0.3718], ["C", 0.3333, 0.5, 0.3718], ["C", 0.5, 0.8333, 0.3718], ["C", 0.5, 0.3333, 0.3718], ["C", 0.6667, 0.6667, 0.3718], ["C", 0.8333, 0.0, 0.3718], ["C", 0.6667, 0.1667, 0.3718], ["C", 0.8333, 0.5, 0.3718], ["C", 0.0, 0.8333, 0.3718], ["C", 0.0, 0.3333, 0.3718], ["H", 0.1667, 0.6667, 0.348], ["H", 0.3333, 0.0, 0.348], ["H", 0.1667, 0.1667, 0.348], ["H", 0.3333, 0.5, 0.348], ["H", 0.5, 0.8333, 0.348], ["H", 0.5, 0.3333, 0.348], ["H", 0.6667, 0.6667, 0.348], ["H", 0.8333, 0.0, 0.348], ["H", 0.6667, 0.1667, 0.348], ["H", 0.8333, 0.5, 0.348], ["H", 0.0, 0.8333, 0.348], ["H", 0.0, 0.3333, 0.348], ["Si", 0.0007, 0.501, 0.0003], ["Si", 0.1692, 0.8371, 0.0008], ["Si", 0.002, 0.0053, 0.0016], ["Si", 0.1688, 0.3345, 0.9984], ["Si", 0.3377, 0.6693, 0.9996], ["Si", 0.3318, 0.17, 0.0012], ["Si", 0.5023, 0.5021, 0.9995], ["Si", 0.6696, 0.8366, 0.001], ["Si", 0.5017, 0.0005, 0.0008], ["Si", 0.6634, 0.3302, 0.9982], ["Si", 0.8331, 0.6707, 0.9988], ["Si", 0.8351, 0.1695, 0.0002], ["C", 0.1685, 0.6695, 0.0136], ["C", 0.3343, 0.0023, 0.014], ["C", 0.1673, 0.1705, 0.0148], ["C", 0.3343, 0.5015, 0.0131], ["C", 0.5017, 0.8346, 0.014], ["C", 0.501, 0.3342, 0.0137], ["C", 0.6685, 0.6689, 0.0142], ["C", 0.8345, 0.0031, 0.0149], ["C", 0.6669, 0.1682, 0.014], ["C", 0.8311, 0.5004, 0.0117], ["C", 0.0015, 0.8347, 0.0136], ["C", 0.0032, 0.3364, 0.0136], ["Si", 0.167, 0.667, 0.0561], ["Si", 0.3334, 0.0003, 0.0563], ["Si", 0.1667, 0.1679, 0.0564], ["Si", 0.3333, 0.5001, 0.0555], ["Si", 0.5004, 0.8333, 0.0562], ["Si", 0.5005, 0.3336, 0.0559], ["Si", 0.6671, 0.6669, 0.056], ["Si", 0.8334, 0.0006, 0.0564], ["Si", 0.6667, 0.1672, 0.056], ["Si", 0.8322, 0.4998, 0.0553], ["Si", 1.0, 0.8331, 0.0561], ["Si", 0.001, 0.3339, 0.0558], ["C", 0.1667, 0.5, 0.0699], ["C", 0.3333, 0.8333, 0.0699], ["C", 0.1667, 1.0, 0.0699], ["C", 0.3333, 0.3333, 0.0699], ["C", 0.5, 0.6667, 0.0699], ["C", 0.5, 0.1667, 0.0699], ["C", 0.6667, 0.5, 0.0699], ["C", 0.8333, 0.8333, 0.0699], ["C", 0.6667, 1.0, 0.0699], ["C", 0.8333, 0.3333, 0.0699], ["C", 0.0, 0.6667, 0.0699], ["C", 0.0, 0.1667, 0.0699], ["Si", 0.1667, 0.5, 0.1121], ["Si", 0.3333, 0.8333, 0.1121], ["Si", 0.1667, 1.0, 0.1121], ["Si", 0.3333, 0.3333, 0.1121], ["Si", 0.5, 0.6667, 0.1121], ["Si", 0.5, 0.1667, 0.1121], ["Si", 0.6667, 0.5, 0.1121], ["Si", 0.8333, 0.8333, 0.1121], ["Si", 0.6667, 1.0, 0.1121], ["Si", 0.8333, 0.3333, 0.1121], ["Si", 0.0, 0.6667, 0.1121], ["Si", 0.0, 0.1667, 0.1121], ["C", 0.1667, 0.6667, 0.1261], ["C", 0.3333, 0.0, 0.1261], ["C", 0.1667, 0.1667, 0.1261], ["C", 0.3333, 0.5, 0.1261], ["C", 0.5, 0.8333, 0.1261], ["C", 0.5, 0.3333, 0.1261], ["C", 0.6667, 0.6667, 0.1261], ["C", 0.8333, 0.0, 0.1261], ["C", 0.6667, 0.1667, 0.1261], ["C", 0.8333, 0.5, 0.1261], ["C", 0.0, 0.8333, 0.1261], ["C", 0.0, 0.3333, 0.1261], ["Si", 0.1667, 0.6667, 0.1682], ["Si", 0.3333, 0.0, 0.1682], ["Si", 0.1667, 0.1667, 0.1682], ["Si", 0.3333, 0.5, 0.1682], ["Si", 0.5, 0.8333, 0.1682], ["Si", 0.5, 0.3333, 0.1682], ["Si", 0.6667, 0.6667, 0.1682], ["Si", 0.8333, 0.0, 0.1682], ["Si", 0.6667, 0.1667, 0.1682], ["Si", 0.8333, 0.5, 0.1682], ["Si", 0.0, 0.8333, 0.1682], ["Si", 0.0, 0.3333, 0.1682], ["C", 1.0, 0.5, 0.182], ["C", 0.1667, 0.8333, 0.182], ["C", 0.0, 0.0, 0.182], ["C", 0.1667, 0.3333, 0.182], ["C", 0.3333, 0.6667, 0.182], ["C", 0.3333, 0.1667, 0.182], ["C", 0.5, 0.5, 0.182], ["C", 0.6667, 0.8333, 0.182], ["C", 0.5, 1.0, 0.182], ["C", 0.6667, 0.3333, 0.182], ["C", 0.8333, 0.6667, 0.182], ["C", 0.8333, 0.1667, 0.182], ["Si", 1.0, 0.5, 0.2242], ["Si", 0.1667, 0.8333, 0.2242], ["Si", 0.0, 0.0, 0.2242], ["Si", 0.1667, 0.3333, 0.2242], ["Si", 0.3333, 0.6667, 0.2242], ["Si", 0.3333, 0.1667, 0.2242], ["Si", 0.5, 0.5, 0.2242], ["Si", 0.6667, 0.8333, 0.2242], ["Si", 0.5, 1.0, 0.2242], ["Si", 0.6667, 0.3333, 0.2242], ["Si", 0.8333, 0.6667, 0.2242], ["Si", 0.8333, 0.1667, 0.2242], ["C", 0.1667, 0.6667, 0.2382], ["C", 0.3333, 0.0, 0.2382], ["C", 0.1667, 0.1667, 0.2382], ["C", 0.3333, 0.5, 0.2382], ["C", 0.5, 0.8333, 0.2382], ["C", 0.5, 0.3333, 0.2382], ["C", 0.6667, 0.6667, 0.2382], ["C", 0.8333, 0.0, 0.2382], ["C", 0.6667, 0.1667, 0.2382], ["C", 0.8333, 0.5, 0.2382], ["C", 0.0, 0.8333, 0.2382], ["C", 0.0, 0.3333, 0.2382], ["H", 0.1667, 0.6667, 0.2621], ["H", 0.3333, 0.0, 0.2621], ["H", 0.1667, 0.1667, 0.2621], ["H", 0.3333, 0.5, 0.2621], ["H", 0.5, 0.8333, 0.2621], ["H", 0.5, 0.3333, 0.2621], ["H", 0.6667, 0.6667, 0.2621], ["H", 0.8333, 0.0, 0.2621], ["H", 0.6667, 0.1667, 0.2621], ["H", 0.8333, 0.5, 0.2621], ["H", 0.0, 0.8333, 0.2621], ["H", 0.0, 0.3333, 0.2621], ["Al", 0.1575, 0.1652, 0.6684], ["O", 0.2883, 0.1069, 0.8595], ["O", 0.8688, 0.5041, 0.8913], ["O", 0.9364, 0.7326, 0.6937], ["Al", 0.6532, 0.2647, 0.6828], ["O", 0.6577, 0.9724, 0.8236], ["O", 0.551, 0.2005, 0.8026], ["O", 0.8334, 0.1759, 0.9646], ["O", 0.574, 0.3262, 0.8717], ["O", 0.8362, 0.2564, 0.7975], ["Nd", 0.5792, 0.8663, 0.9164], ["Al", 0.324, 0.4967, 0.6699], ["O", 0.4263, 0.0902, 0.9176], ["O", 0.6942, 0.128, 0.9144], ["Al", 0.2694, 0.0108, 0.9415], ["O", 0.9772, 0.1487, 0.8341], ["Al", 0.3052, 0.7979, 0.7834], ["O", 0.1935, 0.3361, 0.646], ["Al", 0.0217, 0.857, 0.6646], ["O", 0.4969, 0.9996, 0.9642], ["O", 0.1716, 0.8559, 0.6459], ["O", 0.6431, 0.4119, 0.7079], ["O", 0.302, 0.4358, 0.8371], ["Al", 0.443, 0.291, 0.7126], ["O", 0.8068, 0.6388, 0.7456], ["Al", 0.5876, 0.1492, 0.9406], ["O", 0.3236, 0.9622, 0.7678], ["O", 0.1738, 0.4747, 0.6963], ["O", 0.4446, 0.7702, 0.8007], ["O", 0.3151, 0.161, 0.9647], ["Al", 0.326, 0.0265, 0.6669], ["O", 0.0509, 0.895, 0.7587], ["Al", 0.8238, 0.4945, 0.726], ["O", 0.6752, 0.1097, 0.6889], ["Nd", 0.4191, 0.3162, 0.8219], ["Al", 0.6498, 0.8673, 0.7894], ["O", 0.4723, 0.8738, 0.7055], ["O", 0.018, 0.5263, 0.6482], ["O", 0.2054, 0.1495, 0.7957], ["Al", 0.6267, 0.0186, 0.7242], ["O", 0.3737, 0.3253, 0.9095], ["O", 0.8388, 0.1344, 0.7306], ["O", 0.3943, 0.2131, 0.7486], ["Al", 0.4649, 0.8602, 0.8352], ["O", 0.6208, 0.4571, 0.7874], ["O", 0.3337, 0.6611, 0.6464], ["Al", 0.7597, 0.3817, 0.8628], ["O", 0.1837, 0.8385, 0.9615], ["O", 0.1136, 0.6437, 0.7857], ["O", 0.666, 0.3377, 0.6476], ["Al", 0.8633, 0.1882, 0.6851], ["O", 0.6049, 0.8823, 0.7516], ["Al", 0.0341, 0.5112, 0.6859], ["O", 0.3332, 0.6807, 0.9631], ["O", 0.7027, 0.7345, 0.7929], ["Al", 0.8462, 0.8587, 0.949], ["O", 0.8333, 0.6919, 0.9618], ["Al", 0.199, 0.927, 0.845], ["Nd", 0.631, 0.5137, 0.9233], ["Al", 0.4833, 0.1281, 0.7674], ["O", 0.9977, 0.0009, 0.9654], ["O", 0.1629, 0.0514, 0.9186], ["O", 0.0247, 0.5956, 0.7209], ["O", 0.8757, 0.0112, 0.782], ["Al", 0.1737, 0.6671, 0.9493], ["O", 0.3121, 0.1613, 0.6445], ["Al", 0.7205, 0.3599, 0.7958], ["O", 0.8272, 0.4191, 0.761], ["O", 0.0161, 0.5163, 0.9636], ["O", 0.1133, 0.1569, 0.742], ["O", 0.5324, 0.6363, 0.9051], ["Al", 0.0542, 0.632, 0.8821], ["O", 0.3115, 0.8815, 0.825], ["Al", 0.121, 0.5695, 0.7492], ["O", 0.0146, 0.0086, 0.6454], ["Nd", 0.1047, 0.4336, 0.8164], ["O", 0.4536, 0.9668, 0.6479], ["O", 0.0915, 0.806, 0.8728], ["O", 0.5092, 0.5001, 0.964], ["Nd", 0.6778, 0.6553, 0.6831], ["O", 0.6404, 0.8358, 0.6486], ["Al", 0.0221, 0.0572, 0.807], ["O", 0.1666, 0.0095, 0.6875], ["Al", 0.2102, 0.0735, 0.7597], ["O", 0.8557, 0.3656, 0.6966], ["Al", 0.2117, 0.2341, 0.9331], ["O", 0.809, 0.4733, 0.8273], ["O", 0.0601, 0.3791, 0.7516], ["O", 0.4847, 0.506, 0.6476], ["Al", 0.8468, 0.2619, 0.7573], ["O", 0.116, 0.5504, 0.8561], ["Nd", 0.0095, 0.0201, 0.8808], ["O", 0.1607, 0.6287, 0.9121], ["O", 0.3099, 0.3323, 0.6981], ["Al", 0.143, 0.3132, 0.7195], ["Al", 0.4794, 0.8179, 0.668], ["O", 0.635, 0.1554, 0.7483], ["O", 0.4595, 0.1613, 0.691], ["Al", 0.8069, 0.1458, 0.8296], ["Al", 0.6382, 0.5993, 0.7652], ["O", 0.8589, 0.1866, 0.6465], ["O", 0.0279, 0.1904, 0.6909], ["O", 0.8413, 0.8877, 0.7193], ["O", 0.3055, 0.6892, 0.7496], ["O", 0.036, 0.9174, 0.8268], ["Nd", 0.31, 0.5265, 0.8846], ["O", 0.6543, 0.3149, 0.9607], ["O", 0.8206, 0.8795, 0.9116], ["O", 0.6837, 0.8422, 0.9644], ["O", 0.1694, 0.3234, 0.9619], ["O", 0.8105, 0.2506, 0.8591], ["Al", 0.4072, 0.1999, 0.8897], ["Al", 0.9209, 0.035, 0.7431], ["Nd", 0.9174, 0.6987, 0.7992], ["O", 0.0931, 0.2511, 0.9047], ["O", 0.8536, 0.716, 0.6441], ["O", 0.451, 0.7968, 0.8708], ["Al", 0.9417, 0.8049, 0.7282], ["Al", 0.4627, 0.7226, 0.7295], ["O", 0.4598, 0.6549, 0.6908], ["Nd", 0.9284, 0.3139, 0.9235], ["O", 0.5163, 0.5918, 0.7402]]}, "structure_after_r2scan": {"lattice_angstrom": [[9.228, 5.328, 0.0], [-9.228, 5.328, 0.0], [0.0, 0.0, 44.92]], "sites_fractional": [["Si", 0.0027, 0.5025, 0.6125], ["Si", 0.1678, 0.8336, 0.6086], ["Si", 0.0002, 0.9993, 0.6088], ["Si", 0.1694, 0.3322, 0.6097], ["Si", 0.3316, 0.6629, 0.6098], ["Si", 0.331, 0.1663, 0.6084], ["Si", 0.4981, 0.4981, 0.6108], ["Si", 0.6635, 0.8323, 0.6118], ["Si", 0.4937, 0.9933, 0.6108], ["Si", 0.6665, 0.3311, 0.6119], ["Si", 0.8348, 0.6716, 0.6088], ["Si", 0.8377, 0.1683, 0.6113], ["C", 0.1672, 0.6665, 0.5965], ["C", 0.3339, 0.0005, 0.5955], ["C", 0.1651, 0.166, 0.595], ["C", 0.3334, 0.499, 0.5958], ["C", 0.4982, 0.8312, 0.5965], ["C", 0.5006, 0.3331, 0.5968], ["C", 0.6644, 0.6662, 0.5968], ["C", 0.8317, 0.9979, 0.5971], ["C", 0.6653, 0.1629, 0.598], ["C", 0.8338, 0.5003, 0.5978], ["C", 0.0022, 0.8344, 0.5947], ["C", 0.0027, 0.3361, 0.597], ["Si", 0.1665, 0.6662, 0.5542], ["Si", 0.3338, 0.0001, 0.5537], ["Si", 0.166, 0.1666, 0.5535], ["Si", 0.3333, 0.4998, 0.554], ["Si", 0.4999, 0.8331, 0.5543], ["Si", 0.5005, 0.3336, 0.5544], ["Si", 0.6657, 0.6665, 0.5544], ["Si", 0.8325, 0.9992, 0.5546], ["Si", 0.6661, 0.1656, 0.555], ["Si", 0.8335, 0.4996, 0.5549], ["Si", 0.0006, 0.8336, 0.5534], ["Si", 0.0007, 0.3343, 0.5547], ["C", 0.1667, 0.5, 0.5401], ["C", 0.3333, 0.8333, 0.5401], ["C", 0.1667, 1.0, 0.5401], ["C", 0.3333, 0.3333, 0.5401], ["C", 0.5, 0.6667, 0.5401], ["C", 0.5, 0.1667, 0.5401], ["C", 0.6667, 0.5, 0.5401], ["C", 0.8333, 0.8333, 0.5401], ["C", 0.6667, 1.0, 0.5401], ["C", 0.8333, 0.3333, 0.5401], ["C", 0.0, 0.6667, 0.5401], ["C", 0.0, 0.1667, 0.5401], ["Si", 0.1667, 0.5, 0.498], ["Si", 0.3333, 0.8333, 0.498], ["Si", 0.1667, 1.0, 0.498], ["Si", 0.3333, 0.3333, 0.498], ["Si", 0.5, 0.6667, 0.498], ["Si", 0.5, 0.1667, 0.498], ["Si", 0.6667, 0.5, 0.498], ["Si", 0.8333, 0.8333, 0.498], ["Si", 0.6667, 1.0, 0.498], ["Si", 0.8333, 0.3333, 0.498], ["Si", 0.0, 0.6667, 0.498], ["Si", 0.0, 0.1667, 0.498], ["C", 0.1667, 0.6667, 0.4839], ["C", 0.3333, 0.0, 0.4839], ["C", 0.1667, 0.1667, 0.4839], ["C", 0.3333, 0.5, 0.4839], ["C", 0.5, 0.8333, 0.4839], ["C", 0.5, 0.3333, 0.4839], ["C", 0.6667, 0.6667, 0.4839], ["C", 0.8333, 0.0, 0.4839], ["C", 0.6667, 0.1667, 0.4839], ["C", 0.8333, 0.5, 0.4839], ["C", 0.0, 0.8333, 0.4839], ["C", 0.0, 0.3333, 0.4839], ["Si", 0.1667, 0.6667, 0.4419], ["Si", 0.3333, 0.0, 0.4419], ["Si", 0.1667, 0.1667, 0.4419], ["Si", 0.3333, 0.5, 0.4419], ["Si", 0.5, 0.8333, 0.4419], ["Si", 0.5, 0.3333, 0.4419], ["Si", 0.6667, 0.6667, 0.4419], ["Si", 0.8333, 0.0, 0.4419], ["Si", 0.6667, 0.1667, 0.4419], ["Si", 0.8333, 0.5, 0.4419], ["Si", 0.0, 0.8333, 0.4419], ["Si", 0.0, 0.3333, 0.4419], ["C", 1.0, 0.5, 0.428], ["C", 0.1667, 0.8333, 0.428], ["C", 0.0, 0.0, 0.428], ["C", 0.1667, 0.3333, 0.428], ["C", 0.3333, 0.6667, 0.428], ["C", 0.3333, 0.1667, 0.428], ["C", 0.5, 0.5, 0.428], ["C", 0.6667, 0.8333, 0.428], ["C", 0.5, 1.0, 0.428], ["C", 0.6667, 0.3333, 0.428], ["C", 0.8333, 0.6667, 0.428], ["C", 0.8333, 0.1667, 0.428], ["Si", 1.0, 0.5, 0.3859], ["Si", 0.1667, 0.8333, 0.3859], ["Si", 0.0, 0.0, 0.3859], ["Si", 0.1667, 0.3333, 0.3859], ["Si", 0.3333, 0.6667, 0.3859], ["Si", 0.3333, 0.1667, 0.3859], ["Si", 0.5, 0.5, 0.3859], ["Si", 0.6667, 0.8333, 0.3859], ["Si", 0.5, 1.0, 0.3859], ["Si", 0.6667, 0.3333, 0.3859], ["Si", 0.8333, 0.6667, 0.3859], ["Si", 0.8333, 0.1667, 0.3859], ["C", 0.1667, 0.6667, 0.3718], ["C", 0.3333, 0.0, 0.3718], ["C", 0.1667, 0.1667, 0.3718], ["C", 0.3333, 0.5, 0.3718], ["C", 0.5, 0.8333, 0.3718], ["C", 0.5, 0.3333, 0.3718], ["C", 0.6667, 0.6667, 0.3718], ["C", 0.8333, 0.0, 0.3718], ["C", 0.6667, 0.1667, 0.3718], ["C", 0.8333, 0.5, 0.3718], ["C", 0.0, 0.8333, 0.3718], ["C", 0.0, 0.3333, 0.3718], ["H", 0.1667, 0.6667, 0.348], ["H", 0.3333, 0.0, 0.348], ["H", 0.1667, 0.1667, 0.348], ["H", 0.3333, 0.5, 0.348], ["H", 0.5, 0.8333, 0.348], ["H", 0.5, 0.3333, 0.348], ["H", 0.6667, 0.6667, 0.348], ["H", 0.8333, 0.0, 0.348], ["H", 0.6667, 0.1667, 0.348], ["H", 0.8333, 0.5, 0.348], ["H", 0.0, 0.8333, 0.348], ["H", 0.0, 0.3333, 0.348], ["Si", 0.9997, 0.4983, 0.9999], ["Si", 0.1684, 0.8334, 0.0002], ["Si", 0.0014, 0.0033, 0.0007], ["Si", 0.1676, 0.3309, 0.998], ["Si", 0.337, 0.6665, 0.9997], ["Si", 0.3317, 0.1683, 0.0015], ["Si", 0.5009, 0.4995, 0.9992], ["Si", 0.6686, 0.8349, 0.9998], ["Si", 0.4977, 0.9989, 0.0014], ["Si", 0.6628, 0.3294, 0.9983], ["Si", 0.8315, 0.6678, 0.9984], ["Si", 0.8296, 0.168, 0.0003], ["C", 0.1673, 0.6666, 0.0136], ["C", 0.3315, 0.9996, 0.0143], ["C", 0.1664, 0.1678, 0.0146], ["C", 0.333, 0.4987, 0.013], ["C", 0.5015, 0.8336, 0.0136], ["C", 0.5004, 0.3329, 0.0139], ["C", 0.6672, 0.6676, 0.0137], ["C", 0.8335, 0.0022, 0.0141], ["C", 0.6634, 0.1661, 0.0146], ["C", 0.8312, 0.4992, 0.0117], ["C", 0.0006, 0.8327, 0.013], ["C", 0.001, 0.333, 0.0131], ["Si", 0.1667, 0.6666, 0.0559], ["Si", 0.3327, 0.9998, 0.0564], ["Si", 0.1664, 0.1673, 0.0562], ["Si", 0.333, 0.4994, 0.0554], ["Si", 0.5007, 0.8331, 0.0559], ["Si", 0.5004, 0.3333, 0.0558], ["Si", 0.6668, 0.6668, 0.0557], ["Si", 0.8332, 0.0004, 0.056], ["Si", 0.6658, 0.1668, 0.0562], ["Si", 0.8323, 0.4997, 0.0552], ["Si", 1.0, 0.8328, 0.0557], ["Si", 0.0007, 0.3331, 0.0555], ["C", 0.1667, 0.5, 0.0699], ["C", 0.3333, 0.8333, 0.0699], ["C", 0.1667, 1.0, 0.0699], ["C", 0.3333, 0.3333, 0.0699], ["C", 0.5, 0.6667, 0.0699], ["C", 0.5, 0.1667, 0.0699], ["C", 0.6667, 0.5, 0.0699], ["C", 0.8333, 0.8333, 0.0699], ["C", 0.6667, 1.0, 0.0699], ["C", 0.8333, 0.3333, 0.0699], ["C", 0.0, 0.6667, 0.0699], ["C", 0.0, 0.1667, 0.0699], ["Si", 0.1667, 0.5, 0.1121], ["Si", 0.3333, 0.8333, 0.1121], ["Si", 0.1667, 1.0, 0.1121], ["Si", 0.3333, 0.3333, 0.1121], ["Si", 0.5, 0.6667, 0.1121], ["Si", 0.5, 0.1667, 0.1121], ["Si", 0.6667, 0.5, 0.1121], ["Si", 0.8333, 0.8333, 0.1121], ["Si", 0.6667, 1.0, 0.1121], ["Si", 0.8333, 0.3333, 0.1121], ["Si", 0.0, 0.6667, 0.1121], ["Si", 0.0, 0.1667, 0.1121], ["C", 0.1667, 0.6667, 0.1261], ["C", 0.3333, 0.0, 0.1261], ["C", 0.1667, 0.1667, 0.1261], ["C", 0.3333, 0.5, 0.1261], ["C", 0.5, 0.8333, 0.1261], ["C", 0.5, 0.3333, 0.1261], ["C", 0.6667, 0.6667, 0.1261], ["C", 0.8333, 0.0, 0.1261], ["C", 0.6667, 0.1667, 0.1261], ["C", 0.8333, 0.5, 0.1261], ["C", 0.0, 0.8333, 0.1261], ["C", 0.0, 0.3333, 0.1261], ["Si", 0.1667, 0.6667, 0.1682], ["Si", 0.3333, 0.0, 0.1682], ["Si", 0.1667, 0.1667, 0.1682], ["Si", 0.3333, 0.5, 0.1682], ["Si", 0.5, 0.8333, 0.1682], ["Si", 0.5, 0.3333, 0.1682], ["Si", 0.6667, 0.6667, 0.1682], ["Si", 0.8333, 0.0, 0.1682], ["Si", 0.6667, 0.1667, 0.1682], ["Si", 0.8333, 0.5, 0.1682], ["Si", 0.0, 0.8333, 0.1682], ["Si", 0.0, 0.3333, 0.1682], ["C", 1.0, 0.5, 0.182], ["C", 0.1667, 0.8333, 0.182], ["C", 0.0, 0.0, 0.182], ["C", 0.1667, 0.3333, 0.182], ["C", 0.3333, 0.6667, 0.182], ["C", 0.3333, 0.1667, 0.182], ["C", 0.5, 0.5, 0.182], ["C", 0.6667, 0.8333, 0.182], ["C", 0.5, 1.0, 0.182], ["C", 0.6667, 0.3333, 0.182], ["C", 0.8333, 0.6667, 0.182], ["C", 0.8333, 0.1667, 0.182], ["Si", 1.0, 0.5, 0.2242], ["Si", 0.1667, 0.8333, 0.2242], ["Si", 0.0, 0.0, 0.2242], ["Si", 0.1667, 0.3333, 0.2242], ["Si", 0.3333, 0.6667, 0.2242], ["Si", 0.3333, 0.1667, 0.2242], ["Si", 0.5, 0.5, 0.2242], ["Si", 0.6667, 0.8333, 0.2242], ["Si", 0.5, 1.0, 0.2242], ["Si", 0.6667, 0.3333, 0.2242], ["Si", 0.8333, 0.6667, 0.2242], ["Si", 0.8333, 0.1667, 0.2242], ["C", 0.1667, 0.6667, 0.2382], ["C", 0.3333, 0.0, 0.2382], ["C", 0.1667, 0.1667, 0.2382], ["C", 0.3333, 0.5, 0.2382], ["C", 0.5, 0.8333, 0.2382], ["C", 0.5, 0.3333, 0.2382], ["C", 0.6667, 0.6667, 0.2382], ["C", 0.8333, 0.0, 0.2382], ["C", 0.6667, 0.1667, 0.2382], ["C", 0.8333, 0.5, 0.2382], ["C", 0.0, 0.8333, 0.2382], ["C", 0.0, 0.3333, 0.2382], ["H", 0.1667, 0.6667, 0.2621], ["H", 0.3333, 0.0, 0.2621], ["H", 0.1667, 0.1667, 0.2621], ["H", 0.3333, 0.5, 0.2621], ["H", 0.5, 0.8333, 0.2621], ["H", 0.5, 0.3333, 0.2621], ["H", 0.6667, 0.6667, 0.2621], ["H", 0.8333, 0.0, 0.2621], ["H", 0.6667, 0.1667, 0.2621], ["H", 0.8333, 0.5, 0.2621], ["H", 0.0, 0.8333, 0.2621], ["H", 0.0, 0.3333, 0.2621], ["Al", 0.1607, 0.1549, 0.6685], ["O", 0.2949, 0.0879, 0.8594], ["O", 0.8755, 0.4807, 0.8921], ["O", 0.9363, 0.7108, 0.6932], ["Al", 0.6525, 0.2472, 0.6823], ["O", 0.6617, 0.949, 0.8242], ["O", 0.5532, 0.1783, 0.8031], ["O", 0.8083, 0.1773, 0.9647], ["O", 0.5783, 0.3144, 0.8701], ["O", 0.8434, 0.2342, 0.7979], ["Nd", 0.5995, 0.8572, 0.9119], ["Al", 0.327, 0.4873, 0.6698], ["O", 0.4622, 0.1002, 0.9178], ["O", 0.7181, 0.1178, 0.9138], ["Al", 0.3118, 0.014, 0.9431], ["O", 0.9791, 0.1206, 0.8356], ["Al", 0.3065, 0.7735, 0.784], ["O", 0.1973, 0.3282, 0.6461], ["Al", 0.0197, 0.8448, 0.665], ["O", 0.4857, 0.004, 0.9645], ["O", 0.1699, 0.8463, 0.6457], ["O", 0.6435, 0.395, 0.708], ["O", 0.2995, 0.4089, 0.8378], ["Al", 0.4431, 0.2723, 0.7132], ["O", 0.8081, 0.616, 0.7463], ["Al", 0.6275, 0.1482, 0.9431], ["O", 0.324, 0.9377, 0.7686], ["O", 0.1768, 0.4612, 0.6964], ["O", 0.4501, 0.7497, 0.8004], ["O", 0.3179, 0.1581, 0.9649], ["Al", 0.3244, 0.0134, 0.6667], ["O", 0.0514, 0.8719, 0.7586], ["Al", 0.8241, 0.4718, 0.7264], ["O", 0.6769, 0.0935, 0.6892], ["Nd", 0.4172, 0.2901, 0.8217], ["Al", 0.6544, 0.8451, 0.7894], ["O", 0.4746, 0.857, 0.706], ["O", 0.0194, 0.5178, 0.6485], ["O", 0.2064, 0.1253, 0.796], ["Al", 0.6296, 0.9998, 0.7245], ["O", 0.3831, 0.318, 0.9095], ["O", 0.8398, 0.1129, 0.7309], ["O", 0.3942, 0.1887, 0.7487], ["Al", 0.4685, 0.8381, 0.8349], ["O", 0.6189, 0.4334, 0.7883], ["O", 0.3366, 0.6535, 0.6469], ["Al", 0.7648, 0.3649, 0.8625], ["O", 0.1897, 0.8328, 0.9614], ["O", 0.1145, 0.6172, 0.7869], ["O", 0.6651, 0.3274, 0.6479], ["Al", 0.8651, 0.1753, 0.6848], ["O", 0.6098, 0.861, 0.7515], ["Al", 0.0366, 0.4984, 0.6862], ["O", 0.3343, 0.6753, 0.9634], ["O", 0.7081, 0.7128, 0.793], ["Al", 0.8481, 0.853, 0.9482], ["O", 0.8302, 0.6854, 0.9612], ["Al", 0.2041, 0.9045, 0.8454], ["Nd", 0.6278, 0.4915, 0.9246], ["Al", 0.4829, 0.1038, 0.768], ["O", 0.997, 0.9992, 0.9644], ["O", 0.1946, 0.0444, 0.9185], ["O", 0.0252, 0.5761, 0.722], ["O", 0.8791, 0.9888, 0.7822], ["Al", 0.1757, 0.6585, 0.949], ["O", 0.3126, 0.1513, 0.6448], ["Al", 0.7214, 0.3389, 0.7962], ["O", 0.8264, 0.3945, 0.7612], ["O", 0.0162, 0.5093, 0.9632], ["O", 0.1135, 0.1354, 0.7418], ["O", 0.5475, 0.6256, 0.904], ["Al", 0.061, 0.6123, 0.8827], ["O", 0.3137, 0.8565, 0.8253], ["Al", 0.1228, 0.5477, 0.7499], ["O", 0.0163, 0.0001, 0.6456], ["Nd", 0.098, 0.4071, 0.8183], ["O", 0.4538, 0.958, 0.6478], ["O", 0.1007, 0.7882, 0.8743], ["O", 0.5063, 0.4938, 0.9638], ["Nd", 0.679, 0.6369, 0.6828], ["O", 0.6425, 0.8267, 0.6487], ["Al", 0.0235, 0.0312, 0.8078], ["O", 0.1657, 0.9954, 0.6877], ["Al", 0.2097, 0.0516, 0.7596], ["O", 0.8572, 0.3499, 0.6964], ["Al", 0.2227, 0.22, 0.9345], ["O", 0.8183, 0.4577, 0.8269], ["O", 0.0623, 0.3577, 0.7515], ["O", 0.4886, 0.4989, 0.6476], ["Al", 0.85, 0.2396, 0.758], ["O", 0.1245, 0.5307, 0.8575], ["Nd", 0.0333, 0.0102, 0.8816], ["O", 0.1636, 0.6009, 0.9128], ["O", 0.3102, 0.3137, 0.6983], ["Al", 0.1448, 0.2951, 0.7198], ["Al", 0.4834, 0.8073, 0.6682], ["O", 0.6356, 0.1322, 0.7493], ["O", 0.4597, 0.1447, 0.691], ["Al", 0.811, 0.122, 0.83], ["Al", 0.6378, 0.5753, 0.7658], ["O", 0.86, 0.1796, 0.6464], ["O", 0.0287, 0.1769, 0.6909], ["O", 0.843, 0.8644, 0.719], ["O", 0.307, 0.6681, 0.7498], ["O", 0.0384, 0.8903, 0.8273], ["Nd", 0.3208, 0.5117, 0.8838], ["O", 0.6551, 0.3139, 0.9611], ["O", 0.8344, 0.8789, 0.9104], ["O", 0.6858, 0.8422, 0.963], ["O", 0.1655, 0.3132, 0.9614], ["O", 0.8192, 0.2367, 0.8577], ["Al", 0.4145, 0.1872, 0.89], ["Al", 0.9213, 0.0121, 0.7431], ["Nd", 0.9177, 0.6775, 0.7985], ["O", 0.1026, 0.2342, 0.9054], ["O", 0.85, 0.7099, 0.6443], ["O", 0.4527, 0.7755, 0.8707], ["Al", 0.9422, 0.7799, 0.7281], ["Al", 0.4655, 0.7031, 0.7299], ["O", 0.466, 0.6407, 0.6911], ["Nd", 0.9494, 0.308, 0.9234], ["O", 0.5148, 0.5685, 0.7409]]}, "definitions": "The barrier for holes is the channel's valence edge less the insulator's, and that for electrons is the insulator's conduction edge less the channel's. By our own rule, the glass's valence edge passes over one filled level for every 20 anions, which in oxides usually puts it 0.2 to 0.7 eV under the highest, and with nitrogen can put it further. Its conduction edge passes over up to as many empty levels that are spread over fewer than ten atoms.", "run_times": ["r²SCAN and HSE06 on the channel's crystal in our DFT code (8 atoms): 8 s on 16 vCPUs (Intel Xeon).", "melt, quench and vibrations of the glass with PET-MAD, 6 runs (115 atoms): 941 to 2,839 s each on 4 vCPUs (AMD EPYC, Intel Xeon).", "r²SCAN relaxation of the glass in our DFT code, 6 runs (115 atoms): 229 to 498 s each on 16 vCPUs (AMD EPYC, Intel Xeon).", "levels of the glass in our DFT code, once with HSE06 and twice with dielectric-dependent PBE0, 6 runs (115 atoms): 176 to 435 s each on 16 vCPUs (AMD EPYC, Intel Xeon).", "melt and quench of the insulator on the channel with PET-MAD, 10 runs (290 atoms): 1,314 to 1,888 s each on 16 vCPUs (AMD EPYC).", "r²SCAN relaxation of the stack in our DFT code, 10 runs (386 atoms): 191 to 521 s each on 16 vCPUs (AMD EPYC)."]}